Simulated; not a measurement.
{"formula": "BaLa2In2Se7", "space_group": "Pbam", "property": "an insulator's quasiparticle gap, as photoemission measures it", "method": {"name": "G₀W₀, starting from the crystal as relaxed in r²SCAN+rVV10", "program": "dft", "settings": {"start": "r²SCAN"}, "as_run": ["G₀W₀ from r²SCAN, by the DFT code, on the structure that r²SCAN+rVV10 relaxed in the DFT code, with the screening's full dependence on frequency and without spin–orbit coupling or phonons."], "by_quantity": ["band gap, least direct gap: G₀W₀ from r²SCAN"], "in_general": "One step of many-body perturbation theory corrects a starting functional's band edges for screened exchange and correlation. Excitons, phonons and spin–orbit coupling, which usually lower absorption edges, are left out. Started from r²SCAN it averaged 0.1 eV above 24 simple solids' measured gaps, and started from HSE06 0.3, scattering by 0.2. From r²SCAN, shallow filled d levels left gaps too narrow, by 1.4 eV in CuCl and 0.5 in ZnO, probably partly because our basis is incomplete. The DFT code calculates the quasiparticle levels. Our own scripts extrapolate them in plane waves and k-points, interpolate the corrections onto the crystal's denser bands, and for heavy atoms may estimate spin–orbit coupling from its effect in r²SCAN."}, "notes": ["G₀W₀ from r²SCAN, by the DFT code, on the structure that r²SCAN+rVV10 relaxed in the DFT code, with the screening's full dependence on frequency and without spin–orbit coupling or phonons."], "structure": {"cell": {"a": 12.138, "b": 12.955, "c": 4.207}, "sites": [["Ba", "2a", 0, 0, 0], ["La", "4g", 0.1184, 0.3566, 0], ["In", "4h", 0.2132, 0.6207, 0.5], ["Se", "2d", 0, 0.5, 0.5], ["Se", "4g", 0.1409, 0.717, 0], ["Se", "4h", 0.08, 0.1939, 0.5], ["Se", "4h", 0.2109, 0.9344, 0.5]], "relaxed_in": "r²SCAN+rVV10", "starting_structure": "a calculated one from the Open Quantum Materials Database"}, "values": {"band_gap_by_G₀W₀_from_r²SCAN_in_eV": 1.88, "least_direct_gap_by_G₀W₀_from_r²SCAN_in_eV": 1.88, "excess_of_the_least_direct_gap_over_the_band_gap_by_G₀W₀_from_r²SCAN_in_eV": 0}, "notes_on_the_results": {"notes": ["Band gap by G₀W₀: 1.88 eV, direct, at Γ.", "In r²SCAN without rVV10, G₀W₀'s two edge states lie 1.19 eV apart. With bare exact exchange in place of r²SCAN's exchange and correlation they would lie 6.7 eV apart, so screening takes back 4.8 eV. The quasiparticles' weights Z are 0.77 at the top and 0.79 at the bottom.", "Convergence: 10 k-points, with the screening and the empty bands cut off at 100 eV, give an unconverged 1.72 eV. Extrapolating the mesh, from 4 and 10 points, changes that by +0.04 eV. Extrapolating the basis, by runs with harder PAW files and cutoffs of up to 260 eV on a coarser mesh, and by a remainder that is fitted to higher cutoffs in small cells, changes it by +0.12 eV. The numerical error is about ±0.07 eV, mostly from the basis.", "Spin–orbit coupling narrows r²SCAN's gap by 0.06 eV, and with its effect on each edge G₀W₀ would give about 1.82 eV."], "on_the_method": {"caveats": ["The numerical error is about ±0.07 eV, mostly from the basis."], "uncertainty_of_the_calculation": {"band gap": "0.07 eV"}}}, "run_times": {"this_calculation": ["G₀W₀@r²SCAN quasiparticle energies with their ground state, 4 runs (24 atoms): from 41 s (2 k-points, 1,802 bands, 105 eV screening cutoff) to 2.5 min (2 k-points, 3,370 bands, 165 eV screening cutoff) on 16 vCPUs (AMD EPYC), summing to 6.2 min.", "G₀W₀@r²SCAN quasiparticle energies with their ground state (24 atoms, 2 k-points, 1,672 bands, 100 eV screening cutoff): 2.3 min on 4 vCPUs (Intel Xeon).", "G₀W₀@r²SCAN quasiparticle energies with their ground state (24 atoms, 2 k-points, 6,483 bands, 260 eV screening cutoff): 3.6 min on 60 vCPUs (AMD EPYC).", "r²SCAN+rVV10 single point with band energies (24 atoms, 20 k-points, bands at 3 k-points): 42 s on 4 vCPUs (Intel Xeon).", "r²SCAN single point (24 atoms, 20 k-points): 43 s on 4 vCPUs (Intel Xeon).", "r²SCAN single point (24 atoms, 81 k-points): 14 s on 16 vCPUs (AMD EPYC).", "r²SCAN single point with band energies (24 atoms, 20 k-points, bands at 54 k-points): 23 s on 16 vCPUs (AMD EPYC).", "r²SCAN single point with band energies (24 atoms, 20 k-points, bands at 4 k-points): 41 s on 4 vCPUs (Intel Xeon).", "r²SCAN+SOC single point with band energies (24 atoms, 20 k-points, with a search for the band edges over many further k-points): 85 s on 16 vCPUs (AMD EPYC).", "Together these used 6.1 vCPU-hours."]}}